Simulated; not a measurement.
{"material": "C2/m Ni₃Sn₄(001) on P6₃/mmc Hf(10-11)", "family": "joints between two conductors", "design": {"substrate": "Hf", "film": "Ni3Sn4", "fit": 1}, "method": "One abrupt interface between two stoichiometric slabs in vacuum, at 0 K, with the film strained to the substrate. Indices are on the axes of each space group's standard setting. Each crystal was relaxed beforehand in r²SCAN+rVV10 in VASP. The learned potential PET-MAD ranked its faces and endings, and with D3 chose the arrangement, and but for magnetic metals and some other magnets set the film's thinning and inner displacements and each slab's far face, which DFT holds as they are. r²SCAN+rVV10 in our DFT code (PAW, 480 eV, dipole correction) relaxed up to 6 Å on each side of the interface, and the same atoms of each slab alone, for up to three pairs of endings. The values are those of the pair with the highest work of separation less the cost of its two cuts, which is the potential's less what the bare slabs gain in DFT.", "check_against_measurements": {"summary": "The works were compared with published values for 30 pairs. The 6 pairs of solid elements, whose values rest on estimated surface energies, were 0.27 J/m² off (root mean square), but the 24 of a metal on a carbide, nitride or boride, mostly measured as liquid drops and then raised by 28% (the median by which the solid metals' calculated surface energies exceed their liquids' measured surface tensions), were 1.3 J/m² too high on average, and their differences hardly beat predicting none (1.15 against 1.26 J/m²). The work functions of 41 faces, nearly all of elements, were 0.31 eV off, and 0.11 eV too low on average. Works between other compounds, and the distance, are unchecked. About a fifth of the library was added after this comparison: most of its magnets, ordered alloys and semimetals, every crystal of over 24 atoms, and those with Pr, Nd or a noble gas.", "properties": {"work of separation": {"bar": "missed, with an error in a change of 1.18 J/m², against a bar of 0.45 and 1.44 for predicting no change", "least_change_taken_as_resolved": "1.45 J/m²"}, "contact potential": {"bar": "missed, with an error in a change of 0.41 eV, against a bar of 0.30 and 0.82 for predicting no change", "least_change_taken_as_resolved": "0.45 eV"}}}, "warnings": ["Nothing tests how far the two crystals would react in time, or whether this interface could be grown. Other faces, endings or oxygen contents can give very different values."], "substrate": {"formula": "Hf", "space_group": "P6_3/mmc", "lattice_lengths_A": [3.183, 3.183, 5.022], "face": "(10-11)", "cells_in_the_ending": 1, "outer_planes_before_relaxing": "Hf, Hf at 0.4 Å, Hf at 2.4 Å, Hf at 2.8 Å", "bare_work_function_eV": 4.02}, "film": {"formula": "Ni3Sn4", "space_group": "C2/m", "lattice_lengths_A": [12.135, 4.041, 5.201], "face": "(001)", "cells_in_the_ending": 1, "outer_planes_before_relaxing": "NiSn, Sn at 0.7 Å, Ni at 1.7 Å, Sn at 2.6 Å", "on_the_relaxed_bare_face": "each element's outermost atom lies at a depth of 0.0 Å for Sn and 0.1 Å for Ni", "note": "The lattice lengths are the unstrained crystal's, and the bare levels the strained film's.", "bare_work_function_eV": 4.45}, "fit": "3 cells of Ni₃Sn₄(001) on 4 of Hf(10-11), with [110] along [1-210], in 72.9 Å² and 103 atoms; the film is strained by +2.4% and −3.1% in the plane and +0.9% along its normal", "values": {"work_of_separation_J_per_m2": 3.31, "shortest_distance_across_A": 2.5, "contact_potential_eV": 0.43}, "standard_errors": {}, "definitions": {"work_of_separation_J_per_m2": "The energy to part the interface into two relaxed slabs, with the film still strained.", "shortest_distance_across_A": "The shortest distance between an atom of the substrate and one of the film.", "contact_potential_eV": "The film's work function less the substrate's, on the bare faces that join."}, "search": ["the learned potential PET-MAD, with D3's dispersion, relaxed 32 placings, and has a work of separation of 3.49 J/m² for this one", "Hf ends, before relaxing and in one cell of its face, in Hf, Hf at 0.4 Å, Hf at 2.4 Å, Hf at 2.8 Å", "Ni₃Sn₄ ends, before relaxing and in one cell of its face, in NiSn, Sn at 0.7 Å, Ni at 1.7 Å, Sn at 2.6 Å"], "other_endings": [], "bonding": "shortest distance across 2.50 Å (Ni–Hf, the film's atom first); contacts within 1.17 times their covalent radii and 0.7 Å of both atoms' shortest: Ni–Hf 11.0 per nm² at 2.50–3.46 Å, Sn–Hf 21.9 per nm² at 2.84–3.42 Å", "structure": {"cell_A": [[6.365, 0.0, 0.0], [-3.183, 11.457, 0.0], [0.0, 0.0, 38.4]], "symbols": "Hf Hf Hf Hf Hf Hf Hf Hf Hf Hf Hf Hf Hf Hf Hf Hf Hf Hf Hf Hf Hf Hf Hf Hf Hf Hf Hf Hf Hf Hf Hf Hf Hf Hf Hf Hf Hf Hf Hf Hf Ni Sn Sn Ni Sn Sn Ni Ni Sn Sn Ni Sn Sn Ni Ni Sn Sn Ni Sn Sn Ni Ni Sn Sn Ni Sn Sn Ni Ni Sn Sn Ni Sn Sn Ni Ni Sn Sn Ni Sn Sn Ni Ni Sn Sn Ni Sn Sn Ni Ni Sn Sn Ni Sn Sn Ni Ni Sn Sn Ni Sn Sn Ni", "substrate_atoms": 40, "positions_from_the_learned_potential_A": [[0.0, 1.16, 6.62], [-0.0, 4.31, 6.99], [1.59, 2.43, 8.87], [1.59, 5.52, 9.35], [0.0, 3.73, 11.36], [1.59, 1.09, 11.76], [1.66, 5.06, 13.83], [0.05, 2.41, 14.1], [1.27, 0.87, 16.45], [2.14, 3.84, 16.68], [-1.59, 6.89, 6.62], [-1.6, 10.04, 6.99], [0.0, 8.16, 8.87], [-0.0, 11.25, 9.35], [-1.59, 9.46, 11.36], [-0.0, 6.82, 11.76], [-0.12, 10.76, 13.87], [-1.6, 8.1, 14.13], [0.26, 6.21, 16.25], [-0.44, 9.2, 16.6], [3.18, 1.16, 6.62], [3.18, 4.31, 6.99], [4.78, 2.43, 8.87], [4.77, 5.52, 9.35], [3.18, 3.73, 11.36], [4.77, 1.09, 11.76], [4.8, 5.03, 13.82], [3.22, 2.38, 14.18], [4.52, 0.51, 16.18], [5.31, 3.48, 16.51], [1.59, 6.89, 6.62], [1.59, 10.04, 6.99], [3.19, 8.16, 8.87], [3.18, 11.25, 9.35], [1.59, 9.46, 11.36], [3.18, 6.82, 11.76], [3.15, 10.83, 13.78], [1.56, 8.15, 14.21], [3.54, 6.52, 16.27], [2.98, 9.54, 16.47], [1.83, 8.02, 31.66], [2.84, 10.39, 31.78], [-0.26, 9.46, 31.28], [3.93, 8.68, 30.24], [1.68, 7.9, 29.21], [-2.52, 10.75, 28.68], [-0.37, 9.35, 28.51], [-0.51, 11.38, 26.87], [1.69, 9.99, 26.76], [-1.48, 9.0, 26.11], [2.66, 8.23, 25.17], [-0.62, 11.28, 24.23], [2.57, 10.29, 23.57], [-1.6, 8.9, 23.47], [-1.78, 10.92, 21.78], [0.38, 9.53, 21.79], [3.62, 8.54, 21.16], [1.35, 7.81, 20.27], [-1.81, 10.73, 19.05], [1.34, 9.95, 18.8], [3.41, 8.35, 18.66], [3.95, 0.38, 31.66], [4.96, 2.75, 31.78], [1.87, 1.82, 31.28], [6.06, 1.04, 30.24], [3.8, 0.26, 29.21], [-0.4, 3.11, 28.68], [1.76, 1.71, 28.51], [1.62, 3.74, 26.87], [3.81, 2.35, 26.76], [0.64, 1.36, 26.11], [4.78, 0.59, 25.17], [1.5, 3.64, 24.23], [4.69, 2.65, 23.57], [0.52, 1.27, 23.47], [0.34, 3.29, 21.78], [2.51, 1.93, 21.74], [5.78, 0.92, 21.07], [3.5, 0.17, 20.29], [0.27, 3.21, 19.11], [3.45, 2.08, 18.58], [5.73, 0.81, 18.43], [2.89, 4.2, 31.66], [3.9, 6.57, 31.78], [0.8, 5.64, 31.28], [4.99, 4.86, 30.24], [2.74, 4.08, 29.21], [-1.46, 6.93, 28.68], [0.7, 5.53, 28.51], [0.55, 7.56, 26.87], [2.75, 6.17, 26.76], [-0.42, 5.18, 26.11], [3.72, 4.41, 25.17], [0.44, 7.46, 24.23], [3.63, 6.47, 23.57], [-0.54, 5.09, 23.47], [-0.71, 7.09, 21.76], [1.47, 5.67, 21.72], [4.68, 4.74, 21.06], [2.47, 3.94, 20.12], [-0.82, 7.04, 18.99], [2.17, 6.05, 18.71], [4.4, 4.71, 18.49]], "relaxed_positions_A": [[0.0, 1.16, 6.62], [-0.0, 4.31, 6.99], [1.59, 2.43, 8.87], [1.59, 5.52, 9.35], [0.0, 3.73, 11.36], [1.59, 1.09, 11.76], [1.65, 5.05, 13.85], [0.04, 2.4, 14.1], [1.22, 0.86, 16.5], [2.17, 3.84, 16.69], [-1.59, 6.89, 6.62], [-1.6, 10.04, 6.99], [0.0, 8.16, 8.87], [-0.0, 11.25, 9.35], [-1.59, 9.46, 11.36], [0.0, 6.82, 11.76], [-0.12, 10.78, 13.87], [-1.61, 8.12, 14.13], [0.25, 6.26, 16.27], [-0.48, 9.25, 16.6], [3.18, 1.16, 6.62], [3.18, 4.31, 6.99], [4.78, 2.43, 8.87], [4.77, 5.52, 9.35], [3.18, 3.73, 11.36], [4.77, 1.09, 11.76], [4.8, 5.04, 13.82], [3.21, 2.4, 14.15], [4.53, 0.56, 16.16], [5.35, 3.54, 16.49], [1.59, 6.89, 6.62], [1.59, 10.04, 6.99], [3.19, 8.16, 8.87], [3.18, 11.25, 9.35], [1.59, 9.46, 11.36], [3.18, 6.82, 11.76], [3.16, 10.8, 13.78], [1.54, 8.18, 14.19], [3.55, 6.52, 16.29], [2.94, 9.52, 16.46], [1.85, 8.03, 31.69], [2.86, 10.4, 31.8], [-0.23, 9.48, 31.31], [3.96, 8.69, 30.27], [1.7, 7.92, 29.24], [-2.5, 10.77, 28.7], [-0.34, 9.36, 28.53], [-0.48, 11.39, 26.89], [1.72, 10.0, 26.79], [-1.46, 9.02, 26.14], [2.69, 8.24, 25.19], [-0.6, 11.29, 24.25], [2.59, 10.31, 23.6], [-1.57, 8.92, 23.49], [-1.72, 10.95, 21.81], [0.43, 9.55, 21.81], [3.67, 8.57, 21.16], [1.38, 7.81, 20.29], [-1.81, 10.73, 19.08], [1.32, 9.92, 18.79], [3.41, 8.35, 18.66], [3.97, 0.39, 31.69], [4.99, 2.77, 31.8], [1.89, 1.84, 31.31], [6.08, 1.05, 30.27], [3.82, 0.28, 29.24], [-0.37, 3.13, 28.7], [1.78, 1.72, 28.53], [1.64, 3.75, 26.89], [3.84, 2.36, 26.79], [0.67, 1.38, 26.14], [4.81, 0.6, 25.19], [1.52, 3.66, 24.25], [4.72, 2.67, 23.6], [0.55, 1.28, 23.49], [0.39, 3.3, 21.79], [2.56, 1.93, 21.76], [5.83, 0.93, 21.07], [3.54, 0.18, 20.29], [0.31, 3.18, 19.07], [3.48, 2.1, 18.6], [5.72, 0.79, 18.46], [2.91, 4.21, 31.69], [3.92, 6.58, 31.8], [0.83, 5.66, 31.31], [5.02, 4.87, 30.27], [2.76, 4.1, 29.24], [-1.43, 6.95, 28.7], [0.72, 5.54, 28.53], [0.58, 7.57, 26.89], [2.78, 6.18, 26.79], [-0.39, 5.2, 26.14], [3.75, 4.42, 25.19], [0.46, 7.47, 24.25], [3.66, 6.49, 23.6], [-0.51, 5.1, 23.49], [-0.66, 7.11, 21.79], [1.5, 5.68, 21.75], [4.75, 4.75, 21.05], [2.5, 3.94, 20.13], [-0.81, 7.06, 19.02], [2.16, 6.04, 18.72], [4.41, 4.72, 18.47]], "largest_force_eV_per_A": 0.025}, "run_times": ["structure search with the learned potential PET-MAD and D3 (103 atoms): 114 s on 16 vCPUs (Intel Xeon).", "r²SCAN+rVV10 relaxation of a slab in our DFT code, 3 runs (40 to 103 atoms): 82 to 570 s each on 16 vCPUs (AMD EPYC, Intel Xeon).", "r²SCAN+rVV10 single point of a slab in our DFT code, 3 runs (40 to 103 atoms): 126 to 642 s each on 16 vCPUs (Intel Xeon)."]}